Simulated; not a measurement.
{"material": "amorphous SiO₂/largely crystalline HfO₂ with an oxide layer of 75% Tb and 25% Pr", "family": "dipole layers between amorphous silica and largely crystalline hafnia", "design": {"dopant": "Pr", "codopant": "Tb", "share": 75}, "added_cations_1e14_per_cm2": {"Pr": 1.81, "Tb": 5.44}, "method": "Learned potentials made this structure. NEP89 quenched the two films, and PET-MAD relaxed them, and then, with every mass set to 25 u, melted the middle of the stack at 5000 K, held it at 3200 K for 4.5 ps, cooled it to 1400 K in 9 ps and then to 100 K, and relaxed it. r²SCAN in our DFT code at 500 eV (PAW, Γ point, dipole correction) then relaxed it for up to 12 steps, towards 0.12 eV/Å. Atoms tagged 0 stayed where the potentials put them, and those tagged 2 moved as one body. The undoped stacks' and crystalline oxides' values were calculated beforehand in our DFT code, with the same PAW files. A threshold shift is the vacuum step of a blank, which is the same stack with a layer of HfO₂, less this stack's. The learned potential is poor for open 4f shells, so it melted La in place of Pr, and only the DFT relaxation tells the two apart. There Pr is trivalent, with its 4f electrons held in the core, so their levels are left out of the gap. The learned potential is poor for open 4f shells, so it melted Y in place of Tb, and only the DFT relaxation tells the two apart. There Tb is trivalent, with its 4f electrons held in the core, so their levels are left out of the gap.", "check_against_measurements": "This method missed its check: for six elements, differences between mean shifts were 0.32 V off, where 0.25 was allowed and predicting no change gives 0.44. That supports a large change's direction, and not its size. The other quantities are unchecked. No measured shift was compared for Pr. No measured shift was compared for Tb.", "limits": "There is no silicon channel, gate metal or fixed charge, and the layer was put at the interface by hand. The potentials have no explicit long-range electrostatics. PET-MAD's energies favour large dipoles more than r²SCAN's do, so it probably exaggerates differences between layers. The slab's free faces can set its gap. The melt's height is fixed by an assumed volume for each oxide, which the added thickness mostly repeats.", "note": "This is one small glass. Its step scatters from glass to glass by 0.6 to 1.2 V, depending on the layer, so only the mean of many is a prediction. A state's shares are as our DFT code divides it among the atoms, and another division would give other shares.", "caution": "Some of these results are doubtful; see the notes after them.", "zero_of_the_shifts": "The blank only adds HfO₂ to HfO₂, which should shift nothing, yet its vacuum step lies 0.26 ± 0.05 V from that of the stack with no layer, for an unknown cause. So the zero of these shifts is unsure by about that much, and those from the blank were mostly more negative than the measured ones.", "threshold_shift_of_all_cells_V": {"mean": -0.464, "standard_error": 0.074, "cells": 128, "mean_from_the_stack_with_no_layer": -0.199}, "r2SCAN": {"vacuum_step_hafnia_less_silica_eV": -1.577, "slab_gap_eV": 4.121, "highest_filled_state_shares": {"O": 0.95, "Si": 0.0, "Hf": 0.03, "Pr": 0.0, "Tb": 0.02}, "lowest_empty_state_shares": {"O": 0.4, "Si": 0.0, "Hf": 0.6, "Pr": 0.0, "Tb": 0.0}, "threshold_shift_V": -0.067, "largest_force_left_eV_per_angstrom": 0.101, "dopants": {"Pr": {"effective_coordination_number": 6.19, "oxygen_bond_angstrom": 2.438, "share_of_its_oxygens_on_Si": 0.36, "share_of_its_oxygens_on_Hf": 0.57}, "Tb": {"effective_coordination_number": 5.47, "oxygen_bond_angstrom": 2.28, "share_of_its_oxygens_on_Si": 0.38, "share_of_its_oxygens_on_Hf": 0.62}}, "Si_O_Si_bridges": 41, "oxygens_on_one_Si": 14, "O_O_bonds": 0}, "structure_from_the_learned_potentials": {"cell_angstrom": [10.5, 10.5, 29.0], "elements": "O O O O O O Si Si Si O O O Si O Si Si Si Si O O O O O Si O O O Si O O Si O O O Si O O O Si O O Si O O O O O Si Si O Si O O O O O Si O O Si O Si O Si Si Si O O Si O O O O Hf Hf O Hf Hf O O Hf O O O Hf O O O O O O O Hf O Hf O O O O O Hf Hf O O O Hf Hf Hf O Hf O Hf O O O Hf O Hf O O O O O Hf O O O O O Hf O O Hf O Hf O O O Hf O O Hf Hf O Pr O O Tb O Tb O O O Tb Tb Tb Pr O O O Tb O O O", "tags": "11001100000011010001100001110101101101101100000100001011100001010101011112222112122221212122212121222122211211112112121221211112221211111111221211111111111111111111", "positions_angstrom": [[0.784, 5.291, 11.674], [3.077, 5.358, 10.327], [2.245, 6.961, 5.805], [9.739, 0.756, 5.018], [0.98, 0.983, 10.91], [7.056, 10.413, 10.127], [4.377, 3.445, 6.586], [8.325, 4.834, 6.367], [2.793, 5.748, 6.734], [3.972, 4.904, 5.954], [1.731, 2.239, 8.657], [9.006, 8.667, 5.346], [4.422, 9.11, 11.188], [3.615, 9.558, 12.555], [6.05, 4.673, 8.595], [7.653, 0.462, 11.557], [5.438, 9.182, 6.423], [8.047, 7.608, 6.143], [8.058, 1.578, 6.789], [2.293, 3.101, 11.23], [3.65, 7.823, 10.453], [2.16, 9.079, 7.556], [0.265, 2.458, 6.595], [9.608, 6.411, 8.378], [4.755, 3.789, 8.147], [6.934, 3.945, 9.748], [2.979, 5.206, 12.936], [0.225, 10.066, 11.156], [3.973, 8.956, 5.748], [8.659, 4.418, 11.754], [6.451, 1.424, 6.667], [7.544, 2.088, 11.541], [9.226, 8.89, 16.13], [10.213, 9.863, 7.226], [9.955, 4.753, 10.877], [10.438, 3.391, 10.121], [1.187, 9.284, 5.148], [5.486, 6.045, 9.304], [0.712, 1.978, 15.226], [9.506, 5.06, 7.48], [9.504, 5.973, 9.907], [7.35, 4.712, 16.581], [5.422, 9.258, 8.066], [1.712, 4.614, 7.205], [3.032, 2.526, 6.473], [6.487, 8.022, 6.016], [5.645, 2.652, 5.955], [3.931, 6.469, 9.538], [9.346, 2.083, 5.929], [3.34, 6.514, 8.046], [2.411, 8.58, 6.02], [6.914, 4.845, 7.214], [6.997, 0.073, 13.015], [8.411, 7.38, 7.752], [0.421, 9.342, 9.714], [9.192, 10.43, 11.566], [1.232, 2.391, 10.203], [0.404, 7.352, 8.149], [8.251, 6.157, 5.43], [1.647, 2.975, 7.228], [6.047, 0.08, 5.863], [2.323, 4.674, 11.582], [5.942, 1.275, 8.2], [7.242, 3.684, 11.346], [10.173, 9.781, 5.605], [5.768, 10.461, 9.137], [8.738, 3.546, 5.445], [4.505, 10.373, 10.166], [0.667, 8.96, 8.169], [6.107, 4.211, 12.332], [0.775, 9.136, 12.373], [6.971, 3.788, 15.348], [2.945, 6.897, 18.774], [2.055, 4.397, 22.449], [9.052, 4.391, 22.455], [0.303, 0.256, 22.158], [0.308, 6.98, 23.55], [7.157, 8.163, 19.784], [0.881, 8.91, 17.965], [7.306, 5.506, 22.17], [1.971, 7.596, 16.68], [7.306, 0.257, 22.164], [5.557, 5.837, 23.982], [0.287, 2.977, 21.966], [3.804, 1.728, 23.55], [5.513, 4.251, 20.302], [2.053, 0.588, 23.967], [3.695, 9.302, 17.987], [5.552, 3.025, 23.935], [2.082, 9.294, 20.366], [2.063, 8.28, 23.914], [3.822, 8.23, 21.962], [0.299, 1.729, 23.549], [0.188, 3.701, 18.149], [3.813, 6.983, 23.55], [7.682, 4.055, 18.035], [9.059, 8.278, 23.927], [6.973, 1.16, 16.83], [2.059, 5.841, 23.973], [2.046, 3.027, 23.916], [5.558, 9.642, 22.446], [0.31, 8.398, 19.836], [9.055, 0.582, 23.975], [3.808, 0.257, 22.156], [5.563, 8.279, 23.925], [7.82, 7.652, 16.557], [5.708, 8.801, 13.744], [5.558, 4.392, 22.458], [1.155, 1.113, 13.916], [3.954, 2.892, 19.811], [2.045, 3.54, 20.293], [7.306, 3.124, 19.824], [5.55, 0.582, 23.973], [7.024, 9.079, 17.945], [8.205, 6.928, 18.63], [7.302, 1.729, 23.557], [5.561, 9.505, 20.235], [9.054, 9.642, 22.448], [0.15, 6.523, 19.716], [9.061, 5.835, 23.979], [3.812, 2.978, 21.969], [9.988, 1.047, 15.778], [3.81, 5.504, 22.165], [2.095, 0.211, 17.694], [2.104, 9.747, 15.834], [3.482, 1.298, 18.663], [5.823, 1.822, 19.559], [9.046, 3.026, 23.933], [7.3, 2.975, 21.972], [2.056, 9.646, 22.442], [9.132, 4.263, 20.284], [0.304, 5.503, 22.164], [3.832, 8.362, 19.793], [8.762, 1.758, 19.646], [0.166, 2.676, 19.849], [5.457, 7.028, 19.469], [0.636, 0.983, 18.847], [8.995, 9.238, 20.19], [9.652, 5.451, 18.402], [3.787, 3.995, 18.115], [0.302, 8.228, 21.964], [7.31, 6.982, 23.557], [4.506, 5.803, 18.061], [7.312, 8.227, 21.967], [8.941, 0.336, 17.73], [6.977, 7.736, 14.792], [0.69, 6.136, 17.15], [3.307, 0.744, 14.27], [2.016, 1.826, 16.317], [2.416, 7.462, 12.978], [0.595, 3.554, 15.114], [3.338, 6.034, 16.378], [1.289, 7.596, 14.779], [5.456, 0.264, 18.093], [6.511, 1.628, 14.76], [0.188, 9.592, 14.572], [5.051, 4.978, 14.152], [4.349, 7.335, 13.927], [5.142, 10.276, 15.022], [6.114, 5.814, 16.775], [1.819, 4.239, 16.742], [5.81, 8.526, 11.731], [8.639, 5.718, 16.41], [4.555, 2.493, 14.425]]}, "structure_after_r2SCAN": {"cell_angstrom": [10.5, 10.5, 29.0], "elements": "O O O O O O Si Si Si O O O Si O Si Si Si Si O O O O O Si O O O Si O O Si O O O Si O O O Si O O Si O O O O O Si Si O Si O O O O O Si O O Si O Si O Si Si Si O O Si O O O O Hf Hf O Hf Hf O O Hf O O O Hf O O O O O O O Hf O Hf O O O O O Hf Hf O O O Hf Hf Hf O Hf O Hf O O O Hf O Hf O O O O O Hf O O O O O Hf O O Hf O Hf O O O Hf O O Hf Hf O Pr O O Tb O Tb O O O Tb Tb Tb Pr O O O Tb O O O", "tags": "11001100000011010001100001110101101101101100000100001011100001010101011112222112122221212122212121222122211211112112121221211112221211111111221211111111111111111111", "positions_angstrom": [[0.778, 5.258, 11.654], [3.086, 5.451, 10.452], [2.245, 6.961, 5.805], [9.739, 0.756, 5.018], [0.931, 0.971, 10.838], [7.114, 10.383, 10.051], [4.377, 3.445, 6.586], [8.325, 4.834, 6.367], [2.793, 5.748, 6.734], [3.972, 4.904, 5.954], [1.731, 2.239, 8.657], [9.006, 8.667, 5.346], [4.407, 9.131, 11.081], [3.627, 9.567, 12.451], [6.05, 4.673, 8.595], [7.66, 0.433, 11.49], [5.438, 9.182, 6.423], [8.047, 7.608, 6.143], [8.058, 1.578, 6.789], [2.286, 3.072, 11.172], [3.608, 7.891, 10.326], [2.16, 9.079, 7.556], [0.265, 2.458, 6.595], [9.608, 6.411, 8.378], [4.755, 3.789, 8.147], [6.991, 3.918, 9.678], [2.92, 5.051, 13.005], [0.205, 10.057, 11.1], [3.973, 8.956, 5.748], [8.638, 4.398, 11.738], [6.451, 1.424, 6.667], [7.545, 2.061, 11.52], [9.187, 8.754, 15.779], [10.213, 9.863, 7.226], [9.934, 4.742, 10.868], [10.409, 3.386, 10.094], [1.187, 9.284, 5.148], [5.477, 6.027, 9.325], [0.629, 1.849, 14.888], [9.506, 5.06, 7.48], [9.504, 5.976, 9.908], [7.454, 4.589, 16.198], [5.422, 9.258, 8.066], [1.712, 4.614, 7.205], [3.032, 2.526, 6.473], [6.487, 8.022, 6.016], [5.645, 2.652, 5.955], [3.928, 6.478, 9.534], [9.346, 2.083, 5.929], [3.34, 6.514, 8.046], [2.411, 8.58, 6.02], [6.914, 4.845, 7.214], [6.917, 0.003, 12.877], [8.411, 7.38, 7.752], [0.333, 9.354, 9.665], [9.193, 10.392, 11.604], [1.194, 2.385, 10.173], [0.404, 7.352, 8.149], [8.251, 6.157, 5.43], [1.647, 2.975, 7.228], [6.047, 0.08, 5.863], [2.308, 4.612, 11.61], [5.942, 1.275, 8.2], [7.235, 3.661, 11.284], [10.173, 9.781, 5.605], [5.792, 10.462, 9.112], [8.738, 3.546, 5.445], [4.53, 10.443, 10.134], [0.667, 8.96, 8.169], [6.027, 4.172, 12.16], [0.812, 9.028, 12.182], [7.086, 3.745, 14.914], [3.022, 6.603, 18.479], [2.064, 4.228, 21.984], [9.061, 4.222, 21.991], [0.312, 0.087, 21.693], [0.317, 6.812, 23.086], [7.173, 8.016, 19.361], [0.88, 8.728, 17.516], [7.315, 5.337, 21.706], [2.141, 7.459, 16.332], [7.315, 0.088, 21.7], [5.566, 5.668, 23.517], [0.296, 2.808, 21.502], [3.813, 1.559, 23.086], [5.485, 4.114, 19.774], [2.062, 0.419, 23.503], [3.634, 8.987, 17.503], [5.56, 2.856, 23.47], [2.104, 9.139, 19.893], [2.072, 8.112, 23.449], [3.831, 8.061, 21.497], [0.308, 1.56, 23.085], [0.265, 3.569, 17.715], [3.822, 6.814, 23.085], [7.797, 3.887, 17.609], [9.068, 8.109, 23.463], [7.048, 1.123, 16.511], [2.068, 5.672, 23.509], [2.055, 2.858, 23.452], [5.567, 9.473, 21.981], [0.315, 8.259, 19.393], [9.064, 0.414, 23.51], [3.816, 0.088, 21.691], [5.572, 8.11, 23.46], [7.828, 7.501, 16.2], [5.636, 8.768, 13.603], [5.566, 4.223, 21.993], [1.11, 0.979, 13.601], [3.958, 2.649, 19.353], [2.063, 3.366, 19.863], [7.317, 2.933, 19.35], [5.558, 0.413, 23.508], [7.028, 8.938, 17.53], [8.276, 6.802, 18.239], [7.311, 1.56, 23.093], [5.554, 9.344, 19.783], [9.063, 9.473, 21.984], [0.217, 6.388, 19.303], [9.07, 5.666, 23.514], [3.821, 2.809, 21.504], [9.942, 0.903, 15.466], [3.819, 5.336, 21.701], [2.055, 0.029, 17.314], [2.154, 9.644, 15.452], [3.477, 1.017, 18.279], [5.828, 1.653, 19.054], [9.054, 2.857, 23.468], [7.309, 2.806, 21.508], [2.065, 9.478, 21.977], [9.162, 4.114, 19.837], [0.313, 5.334, 21.7], [3.859, 8.166, 19.359], [8.775, 1.608, 19.261], [0.18, 2.539, 19.397], [5.529, 6.857, 19.087], [0.596, 0.806, 18.438], [9.003, 9.12, 19.74], [9.761, 5.319, 17.969], [3.776, 3.724, 17.675], [0.311, 8.059, 21.5], [7.319, 6.814, 23.092], [4.583, 5.515, 17.809], [7.321, 8.058, 21.502], [8.924, 0.149, 17.393], [6.889, 7.568, 14.488], [0.82, 5.991, 16.77], [3.277, 0.744, 14.077], [1.954, 1.694, 15.963], [2.401, 7.371, 12.7], [0.504, 3.413, 14.73], [3.486, 5.861, 16.067], [1.308, 7.459, 14.509], [5.427, 0.061, 17.501], [6.525, 1.636, 14.486], [0.2, 9.448, 14.316], [5.067, 4.993, 14.044], [4.279, 7.314, 13.756], [5.122, 10.243, 14.96], [6.169, 5.617, 16.453], [1.902, 4.105, 16.257], [5.776, 8.484, 11.588], [8.719, 5.616, 16.014], [4.533, 2.518, 14.326]]}, "notes_on_the_results": {"known_limit": "Where our DFT code holds a lanthanide's 4f shell in the core, it uses pslibrary's PAW files with an added f projector. That projector was set by agreement with VASP, so a repeat in VASP isn't wholly independent. "}, "run_times": ["melt and quench of 2 cells with the learned potential PET-MAD, 64 runs (164 atoms): 2,642 to 5,636 s each on 4 vCPUs (AMD EPYC, Intel Xeon).", "r²SCAN relaxation in our DFT code, 128 runs (164 atoms): 145 to 1,518 s each on 16 vCPUs (AMD EPYC, Intel Xeon).", "HSE06 single point in our DFT code, 4 runs (164 atoms): 459 to 726 s each on 16 vCPUs (AMD EPYC)."]}